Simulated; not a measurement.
{"series": "Guests put into the same voids of amorphous WN, in which only the guest changes", "guest": "Ag", "host": "amorphous WN", "what": "One extra Ag atom, put in turn into each cell's roomiest void and the roomiest that lies 4.5 Å or more from that, and the lowest way that was found out of the place in which it comes to rest. That can be the site of a host atom, which it has pushed away. These are single hops, often uphill or with neighbours moving too, and not a path across the film.", "method": "Plane-wave PAW DFT in our DFT code, in neutral cells at the host's own lattice, with a Gaussian smearing of 0.1 eV and no vibrational terms. r²SCAN relaxed the atoms to about 0.025 eV/Å, and ran climbing-image elastic bands to 0.06, at the one k-point (¼, ¼, ¼) and without the program's default test that a top has only one unstable direction. Its energies are single points with a search for lower electronic states, on a shifted 2×2×2 mesh, with a smooth cutoff centred on 510 eV, and are extrapolated to no smearing. PBEsol and RPBE have the same structures, scaled to the host's volume in that functional, with no relaxation or search of their own, so a very low barrier can come out negative. They start from r²SCAN's state, or for a foreign guest from V to Ni afresh, with a moment on it.", "search": "The learned potential PET-MAD-S 1.6 let the guest fall, up to six times, to any lower state that it found within 2 Å or behind a barrier under 0.3 eV. It then pulled it in up to 16 directions until it rested in a well 2 Å or more away, and relaxed up to six of those paths. r²SCAN ran up to four of the lowest. From r²SCAN's start, another learned potential then made bands to up to 32 points around the guest, and r²SCAN ran up to three of the lowest. Where r²SCAN met a lower start, both searches proposed again from there, for up to six rounds in all. r²SCAN's lowest band from the last start that moves the guest 1.8 Å or more is given, with any that ends in a well preferred. In 3 of the voids a like guest's result pointed to a much lower path or site, so its path, or its whole structure with this guest in its place, was tried too, with more rounds from any lower start. ", "definitions": "The solution energy is the cell's with the guest, less the host's and that of an atom of the guest's element. Where the host relaxed to a lower state once the guest was taken out, that state is the reference (host_settled_by_eV). The barrier is the path's top over its start, and the top over the element is the sum of those two. Any settling of the glass along the path counts in its top and end. An element's reference is its crystal, relaxed in each functional: face-centred cubic Ag. A rate is (kT/h) exp(−barrier/kT), with that prefactor assumed, for a guest that is already at the start. It ignores the hop back, and so is no rate of diffusion. Neighbours lie within 0.45 Å of the sum of the two covalent radii. Charges and volumes are Bader's, and are null where the program warned of unstable basins at or beside the guest, and for Be, whose charges proved erratic. Moments are Hirshfeld's, and in a host that is otherwise no magnet a small one on the cell alone may be an artefact. atoms_near lists those within 3.6 Å of the guest, by their x, y and z from it in Å. band is at the one k-point, and gives each image's distance of the guest from its start in Å, and its energy in eV. Of the other bands, an unfinished one was usually stopped as too high, so its top is no saddle, and one to no well ends under 0.05 eV below its top. band's_warnings are the program's own codes. estimated_change_at_a_relaxed_volume_eV comes from the pressures and the bulk modulus, and isn't included in any value.", "lab_check": "This missed its check. It rests on three loose measurements of Cu's activation energy, with a mark of 25% on average. The last probably includes the energy of solution, and our mean top over the element is 58% under it. We found no value that we could use for amorphous Ta–N, Ta–Si–N, Ti–Si–N, W–N or a carbide. In 32 scored cases in metallic glasses the same barrier was on average 53% off, and too low in all. So these single hops' barriers and rates shouldn't be taken for those of long-range diffusion. No solution energy was checked.", "known_errors": "Sites differ, so in nitrides and carbides a case's mean solution energy has a standard error of about 0.24 eV (34% of its typical size), and its mean barrier one of 0.23 eV (18%). In other hosts those are 0.16 eV (26%) and 0.18 eV (16%). A missed path leaves a barrier too high, and a missed site leaves a solution energy too high and usually its barrier too low. A settling of the glass that no run exposed counts as binding, and leaves a solution energy too low. The later rounds of the search lowered the first round's top by over 0.1 eV in 161 of 791 voids. In 5% of hops the motion across the top is chiefly the host's, so the barrier of the guest's own step may differ. In 15 cases, a search twice as hard from another seed moved 90 solution energies by a mean of 0.24 eV (31% of their mean size): 22 down and 14 up by over 0.1 eV, and at worst by 2.0. It moved 88 barriers by a mean of 0.29 eV (22% of their mean size): 22 down and 24 up by over 0.1 eV, and at worst by 2.5. It moved those 15 cases' mean barriers by a mean of 0.16 eV (12% of their mean size). Going from the one k-point to the mesh moved 1309 barriers of voids and vacancies by a mean of 0.05 eV (5% of their mean size), and a 3×3×3 mesh then moved 16 voids' barriers by a mean of 0.02 eV (1% of their mean size). VASP's r²SCAN, on the same structures, differed from 23 barriers by a mean of 0.005 eV (0.5% of their mean size). The test of a top's order left 13 voids' barriers unchanged, 12 of them in metallic glasses. Three more, in trial cells of nitrides, gave no comparison, as the repeat found a lower start. No larger cell was tried.", "the_host": {"cells": "3 periodic cells with no surface, chosen from four or five for a low energy and no strong Bragg peak, though so small a cell can be partly ordered or demixed. Learned potentials quenched them from the melt (NEP89, under 1 GPa, at about 200 and 500 K/ps; PET-MAD-S 1.6 at about 300 K/ps), with springs to keep hot anions from pairing. The learned PET-MAD-S 1.6 annealed each briefly and kept whichever of 360 or more local disturbances, swaps of unlike atoms among them, lowered it, and r²SCAN relaxed it to about zero stress. Such a glass can still settle further, and a deposited film can be more porous, less pure or crystalline.", "atoms_in_a_cell": {"N": 56, "W": 56}, "in_r²SCAN_without_spin": {"density_g_cm3": 14.01, "one_cell's_rough_bulk_modulus_GPa": 280, "states_at_the_Fermi_level_per_eV_and_atom": 0.3, "mean_Bader_charges_e": {"N": -1.47, "W": 1.47}}}, "over_the_voids": {"solution_energy_eV": {"count": 6, "mean": {"r²SCAN": 1.87, "PBEsol": 1.57, "RPBE": 2.06}, "r²SCAN's_range": [1.3, 2.58], "r²SCAN's_standard_error": 0.21, "methods'_agreement_beyond_0.05_eV": {"on_each_member's_sign": {"agree": 6, "disagree": 0}, "on_each_pair's_order": {"agree": 14, "disagree": 1}}}, "barrier_eV": {"count": 6, "mean": {"r²SCAN": 1.32, "PBEsol": 1.27}, "r²SCAN's_range": [0.15, 2.25], "r²SCAN's_standard_error": 0.3, "methods'_agreement_beyond_0.05_eV": {"on_each_member's_sign": {"agree": 6, "disagree": 0}, "on_each_pair's_order": {"agree": 14, "disagree": 1}}}, "top_over_the_element_eV": {"count": 6, "mean": {"r²SCAN": 3.19, "PBEsol": 2.84, "RPBE": 3.21}, "r²SCAN's_range": [2.35, 4.19], "r²SCAN's_standard_error": 0.29, "methods'_agreement_beyond_0.05_eV": {"on_each_member's_sign": {"agree": 6, "disagree": 0}, "on_each_pair's_order": {"agree": 12, "disagree": 2, "too_close_to_tell": 1}}}}, "voids": [{"cell": 1, "solution_energy_eV": {"r²SCAN": 2.58, "PBEsol": 2.24, "RPBE": 2.83}, "barrier_eV": {"r²SCAN": 0.15, "PBEsol": 0.26, "RPBE": 0.19}, "top_over_the_element_eV": {"r²SCAN": 2.73, "PBEsol": 2.5, "RPBE": 3.03}, "end_over_start_eV": {"r²SCAN": -0.02, "PBEsol": 0.17, "RPBE": 0.04}, "log10_of_the_hop's_rate_per_s": {"100 °C": {"r²SCAN": 10.8, "PBEsol": 9.4, "RPBE": 10.3, "spread": 1.4}, "400 °C": {"r²SCAN": 12.0, "PBEsol": 11.2, "RPBE": 11.7, "spread": 0.8}}, "in_r²SCAN": {"start's_distance_from_the_void_Å": 2.6, "at_the_start": {"neighbours": {"N": {"count": 4, "shortest_Å": 2.09, "mean_Å": 2.25}, "W": {"count": 6, "shortest_Å": 2.64, "mean_Å": 2.92}}, "charge_e": 0.42, "volume_Å³": 15.1, "moment_μB": 0.0}, "host_atoms_displaced_over_1_Å_at_the_start": {}, "rise_in_the_cell's_pressure_on_insertion_GPa": 1.5, "estimated_change_at_a_relaxed_volume_eV": {"solution_energy": -0.03, "barrier": 0.0}, "at_the_top": {"neighbours": {"N": {"count": 3, "shortest_Å": 2.04, "mean_Å": 2.13}, "W": {"count": 6, "shortest_Å": 2.62, "mean_Å": 3.0}}, "charge_e": 0.56, "volume_Å³": 15.1, "moment_μB": 0.0}, "moving_most_across_the_top": "the guest", "at_the_end": {"neighbours": {"N": {"count": 5, "shortest_Å": 2.11, "mean_Å": 2.33}, "W": {"count": 8, "shortest_Å": 2.74, "mean_Å": 3.12}}, "charge_e": 0.59, "volume_Å³": 14.0, "moment_μB": 0.0}, "jump_Å": 2.13, "neighbours_left_behind": 5, "other_atoms_that_moved_over_1_Å": [], "band": [[0.0, 0.0], [0.2, 0.03], [0.7, 0.09], [0.9, 0.09], [1.2, 0.09], [1.8, 0.05], [2.1, 0.01]], "other_bands'_tops_eV": ["0.34", "0.52 (unfinished)", "0.93 (unfinished)", "1.08 (unfinished)"], "moved_with_spin": false, "rise_in_the_cell's_pressure_from_start_to_top_GPa": 0.04}}, {"cell": 1, "doubts": ["Some of these results are doubtful; see the notes after them."], "solution_energy_eV": {"r²SCAN": 2.39, "PBEsol": 1.94, "RPBE": 2.46}, "barrier_eV": {"r²SCAN": 1.8, "PBEsol": 1.7, "RPBE": 1.72}, "top_over_the_element_eV": {"r²SCAN": 4.19, "PBEsol": 3.64, "RPBE": 4.18}, "end_over_start_eV": {"r²SCAN": 1.55, "PBEsol": 1.69, "RPBE": 1.72}, "log10_of_the_hop's_rate_per_s": {"100 °C": {"r²SCAN": -11.4, "PBEsol": -10.1, "RPBE": -10.3, "spread": 1.3}, "400 °C": {"r²SCAN": -0.3, "PBEsol": 0.4, "RPBE": 0.3, "spread": 0.7}}, "host_settled_by_eV": {"r²SCAN": 0.76}, "in_r²SCAN": {"start's_distance_from_the_void_Å": 0.2, "at_the_start": {"neighbours": {"N": {"count": 3, "shortest_Å": 2.12, "mean_Å": 2.32}, "W": {"count": 10, "shortest_Å": 2.62, "mean_Å": 2.97}}, "charge_e": 0.17, "volume_Å³": 13.8, "moment_μB": 0.0}, "host_atoms_displaced_over_1_Å_at_the_start": {"N": 2}, "rise_in_the_cell's_pressure_on_insertion_GPa": 1.81, "estimated_change_at_a_relaxed_volume_eV": {"solution_energy": -0.11, "barrier": 0.02}, "at_the_top": {"neighbours": {"N": {"count": 5, "shortest_Å": 2.23, "mean_Å": 2.34}, "W": {"count": 6, "shortest_Å": 2.53, "mean_Å": 2.85}}, "charge_e": 0.37, "volume_Å³": 14.0, "moment_μB": 0.0}, "moving_most_across_the_top": "the guest", "at_the_end": {"neighbours": {"N": {"count": 2, "shortest_Å": 2.1, "mean_Å": 2.11}, "W": {"count": 6, "shortest_Å": 2.61, "mean_Å": 2.9}}, "charge_e": 0.39, "volume_Å³": 15.0, "moment_μB": 0.0}, "jump_Å": 2.31, "neighbours_left_behind": 8, "other_atoms_that_moved_over_1_Å": ["W 1.3"], "band": [[0.0, 0.0], [0.2, 0.32], [0.5, 0.94], [0.9, 1.59], [1.2, 1.82], [1.7, 1.66], [2.1, 1.51], [2.3, 1.47]], "other_bands'_tops_eV": ["1.82", "1.82", "1.88", "1.88", "2.03", "2.17 (unfinished)", "2.32 (unfinished)"], "moved_with_spin": false, "rise_in_the_cell's_pressure_from_start_to_top_GPa": -0.27}, "notes_on_the_results": {"doubts": ["The host settled by 0.8 eV around this guest, so its cell is no longer quite the one that other guests met."]}}, {"cell": 2, "doubts": ["Some of these results are doubtful; see the notes after them."], "solution_energy_eV": {"r²SCAN": 1.63, "PBEsol": 1.43, "RPBE": 1.9}, "barrier_eV": {"r²SCAN": 2.25, "PBEsol": 2.03, "RPBE": 1.8}, "top_over_the_element_eV": {"r²SCAN": 3.88, "PBEsol": 3.46, "RPBE": 3.7}, "end_over_start_eV": {"r²SCAN": 2.09, "PBEsol": 1.89, "RPBE": 1.59}, "log10_of_the_hop's_rate_per_s": {"100 °C": {"r²SCAN": -17.5, "PBEsol": -14.6, "RPBE": -11.5, "spread": 6.0}, "400 °C": {"r²SCAN": -3.7, "PBEsol": -2.1, "RPBE": -0.3, "spread": 3.4}}, "host_settled_by_eV": {"r²SCAN": 1.52}, "in_r²SCAN": {"start's_distance_from_the_void_Å": 0.1, "at_the_start": {"neighbours": {"N": {"count": 4, "shortest_Å": 2.27, "mean_Å": 2.4}, "W": {"count": 8, "shortest_Å": 2.9, "mean_Å": 3.06}}, "charge_e": 0.52, "volume_Å³": 14.9, "moment_μB": 0.0}, "host_atoms_displaced_over_1_Å_at_the_start": {"N": 4}, "rise_in_the_cell's_pressure_on_insertion_GPa": 1.21, "estimated_change_at_a_relaxed_volume_eV": {"solution_energy": -0.04, "barrier": -0.18}, "at_the_top": {"neighbours": {"N": {"count": 4, "shortest_Å": 2.1, "mean_Å": 2.31}, "W": {"count": 7, "shortest_Å": 2.64, "mean_Å": 2.89}}, "charge_e": 0.29, "volume_Å³": 15.7, "moment_μB": 0.0}, "moving_most_across_the_top": "the guest", "at_the_end": {"neighbours": {"N": {"count": 2, "shortest_Å": 2.09, "mean_Å": 2.11}, "W": {"count": 6, "shortest_Å": 2.69, "mean_Å": 2.8}}, "charge_e": 0.14, "volume_Å³": 15.6, "moment_μB": 0.0}, "jump_Å": 3.16, "neighbours_left_behind": 9, "other_atoms_that_moved_over_1_Å": [], "band": [[0.0, 0.0], [0.0, 0.13], [0.1, 0.57], [0.2, 0.68], [1.5, 1.32], [1.9, 1.85], [2.5, 2.33], [3.0, 2.21], [3.2, 2.17]], "other_bands'_tops_eV": ["2.61", "1.87 (to no well)", "1.93 (to no well)"], "proposed_paths_that_gave_no_band": 2, "moved_with_spin": false, "rise_in_the_cell's_pressure_from_start_to_top_GPa": 2.08}, "notes_on_the_results": {"doubts": ["The guest was still finding lower places when its search ended, so fewer ways out of the last were tried.", "The host settled by 1.5 eV around this guest, so its cell is no longer quite the one that other guests met."]}}, {"cell": 2, "solution_energy_eV": {"r²SCAN": 1.3, "PBEsol": 0.82, "RPBE": 1.62}, "barrier_eV": {"r²SCAN": 1.04, "PBEsol": 1.11, "RPBE": 0.85}, "top_over_the_element_eV": {"r²SCAN": 2.35, "PBEsol": 1.93, "RPBE": 2.48}, "end_over_start_eV": {"r²SCAN": 0.58, "PBEsol": 0.86, "RPBE": 0.31}, "log10_of_the_hop's_rate_per_s": {"100 °C": {"r²SCAN": -1.2, "PBEsol": -2.0, "RPBE": 1.4, "spread": 3.4}, "400 °C": {"r²SCAN": 5.4, "PBEsol": 4.9, "RPBE": 6.8, "spread": 1.9}}, "in_r²SCAN": {"start's_distance_from_the_void_Å": 0.6, "at_the_start": {"neighbours": {"N": {"count": 3, "shortest_Å": 2.23, "mean_Å": 2.36}, "W": {"count": 8, "shortest_Å": 2.68, "mean_Å": 2.97}}, "charge_e": 0.16, "volume_Å³": 15.4, "moment_μB": 0.0}, "host_atoms_displaced_over_1_Å_at_the_start": {}, "rise_in_the_cell's_pressure_on_insertion_GPa": 0.29, "estimated_change_at_a_relaxed_volume_eV": {"solution_energy": 0.0, "barrier": -0.05}, "at_the_top": {"neighbours": {"N": {"count": 4, "shortest_Å": 2.42, "mean_Å": 2.49}, "W": {"count": 7, "shortest_Å": 2.69, "mean_Å": 2.89}}, "charge_e": 0.06, "volume_Å³": 16.7, "moment_μB": 0.0, "atoms_near": "N -0.51 2.24 -0.76; N 1.52 1.66 1.01; N -2.34 -0.14 0.87; N 0.54 -1.60 -1.94; W -0.10 -2.68 -0.19; W 2.34 -0.90 -1.12; W 1.52 0.11 2.36; W -2.19 1.77 -0.12; W -2.50 -1.35 -0.81; W 1.41 2.62 -0.76; N -0.25 0.56 3.06; W -1.70 -1.96 1.77; N 2.52 1.09 -1.53; N 2.95 -0.78 1.26; N -1.93 2.38 1.69; N -0.92 0.43 -3.42; W -2.20 0.70 2.76"}, "moving_most_across_the_top": "W, 4.5 Å from the guest", "at_the_end": {"neighbours": {"N": {"count": 1, "shortest_Å": 2.38, "mean_Å": 2.38}, "W": {"count": 6, "shortest_Å": 2.62, "mean_Å": 2.84}}, "charge_e": -0.11, "volume_Å³": 17.5, "moment_μB": 0.0}, "jump_Å": 1.87, "neighbours_left_behind": 7, "other_atoms_that_moved_over_1_Å": ["N 1.5", "W 1.3", "W 1.1"], "band": [[0.0, 0.0], [0.2, 0.33], [0.7, 0.95], [0.9, 0.99], [1.1, 0.47], [1.2, 0.29], [1.3, 0.16], [1.3, 0.53], [1.4, 0.78], [1.5, 0.72], [1.9, 0.54]], "band's_warnings": ["neb_end_point"], "other_bands'_tops_eV": ["2.44", "2.26 (unfinished)", "2.31 (unfinished)", "2.99 (unfinished)", "3.12 (unfinished)"], "proposed_paths_that_gave_no_band": 1, "moved_with_spin": false, "rise_in_the_cell's_pressure_from_start_to_top_GPa": 1.47}}, {"cell": 3, "doubts": ["Some of these results are doubtful; see the notes after them."], "solution_energy_eV": {"r²SCAN": 1.89, "PBEsol": 1.64, "RPBE": 2.05}, "barrier_eV": {"r²SCAN": 1.0, "PBEsol": 0.89, "RPBE": 0.95}, "top_over_the_element_eV": {"r²SCAN": 2.9, "PBEsol": 2.53, "RPBE": 3.0}, "end_over_start_eV": {"r²SCAN": 0.62, "PBEsol": 0.63, "RPBE": 0.44}, "log10_of_the_hop's_rate_per_s": {"100 °C": {"r²SCAN": -0.6, "PBEsol": 0.8, "RPBE": 0.1, "spread": 1.4}, "400 °C": {"r²SCAN": 5.6, "PBEsol": 6.4, "RPBE": 6.1, "spread": 0.8}}, "in_r²SCAN": {"start's_distance_from_the_void_Å": 1.1, "at_the_start": {"neighbours": {"N": {"count": 3, "shortest_Å": 2.22, "mean_Å": 2.27}, "W": {"count": 8, "shortest_Å": 2.79, "mean_Å": 3.04}}, "charge_e": 0.38, "volume_Å³": 14.9, "moment_μB": 0.0}, "host_atoms_displaced_over_1_Å_at_the_start": {}, "rise_in_the_cell's_pressure_on_insertion_GPa": 2.01, "estimated_change_at_a_relaxed_volume_eV": {"solution_energy": -0.06, "barrier": 0.01}, "at_the_top": {"neighbours": {"N": {"count": 3, "shortest_Å": 2.17, "mean_Å": 2.24}, "W": {"count": 10, "shortest_Å": 2.84, "mean_Å": 3.16}}, "charge_e": 0.47, "volume_Å³": 14.6, "moment_μB": 0.0}, "moving_most_across_the_top": "W, 3.5 Å from the guest", "at_the_end": {"neighbours": {"N": {"count": 3, "shortest_Å": 2.04, "mean_Å": 2.26}, "W": {"count": 6, "shortest_Å": 2.6, "mean_Å": 2.87}}, "charge_e": 0.16, "volume_Å³": 16.7, "moment_μB": 0.0}, "jump_Å": 2.12, "neighbours_left_behind": 5, "other_atoms_that_moved_over_1_Å": ["W 1.9"], "band": [[0.0, 0.0], [0.1, -0.05], [0.1, 0.33], [0.2], [0.1, 0.69], [0.1, 0.35], [0.3, 0.04], [0.6, 0.42], [1.6, 1.02], [2.1, 0.8], [2.1, 0.74]], "band's_warnings": ["neb_end_point"], "other_bands'_tops_eV": ["1.83", "2.99", "3.27", "4.39 (unfinished)", "5.36 (unfinished)"], "moved_with_spin": false, "rise_in_the_cell's_pressure_from_start_to_top_GPa": -0.11}, "notes_on_the_results": {"doubts": ["The motion across the top is chiefly that of other atoms, so the barrier of the hopping atom's own step may differ."]}}, {"cell": 3, "barrier_eV": {"PBEsol": 1.6, "RPBE": 1.43}, "end_over_start_eV": {"PBEsol": 1.17, "RPBE": 0.98}, "log10_of_the_hop's_rate_per_s": {"100 °C": {"r²SCAN": -9.6, "PBEsol": -8.8, "RPBE": -6.4, "spread": 3.2}, "400 °C": {"r²SCAN": 0.7, "PBEsol": 1.1, "RPBE": 2.4, "spread": 1.7}}, "in_r²SCAN": {"start's_distance_from_the_void_Å": 0.5, "at_the_start": {"neighbours": {"N": {"count": 3, "shortest_Å": 2.14, "mean_Å": 2.21}, "W": {"count": 7, "shortest_Å": 2.76, "mean_Å": 3.05}}, "charge_e": 0.34, "volume_Å³": 16.2, "moment_μB": 0.0}, "host_atoms_displaced_over_1_Å_at_the_start": {"N": 2, "W": 1}, "rise_in_the_cell's_pressure_on_insertion_GPa": 5.29, "estimated_change_at_a_relaxed_volume_eV": {"solution_energy": -0.42, "barrier": -0.16}, "at_the_top": {"neighbours": {"N": {"count": 2, "shortest_Å": 2.0, "mean_Å": 2.05}, "W": {"count": 7, "shortest_Å": 2.68, "mean_Å": 3.04}}, "charge_e": 0.38, "volume_Å³": 16.7, "moment_μB": 0.0}, "moving_most_across_the_top": "the guest", "at_the_end": {"neighbours": {"N": {"count": 2, "shortest_Å": 2.07, "mean_Å": 2.18}, "W": {"count": 7, "shortest_Å": 2.63, "mean_Å": 2.87}}, "charge_e": 0.09, "volume_Å³": 16.0, "moment_μB": 0.0}, "jump_Å": 2.43, "neighbours_left_behind": 6, "other_atoms_that_moved_over_1_Å": [], "band": [[0.0, 0.0], [0.1, 0.07], [0.3, 0.29], [0.7, 0.87], [1.2, 1.42], [1.6, 1.56], [2.1, 1.4], [2.4, 1.21]], "other_bands'_tops_eV": ["1.56", "1.79 (unfinished)", "2.35 (unfinished)", "4.37 (unfinished)"], "moved_with_spin": false, "rise_in_the_cell's_pressure_from_start_to_top_GPa": 0.92}}], "run_times": ["a search for paths on the learned potential PET-MAD-S 1.6 (113 atoms): 7,139 s on 16 vCPUs (AMD EPYC).", "r²SCAN relaxations and elastic bands in our DFT code, for a guest in a void, 20 runs (113 atoms): 25 to 137 s each on one H200.", "searches for saddles and their ends with a learned potential, and not DFT, 12 runs (113 atoms): 33 to 170 s each on one shared H100.", "searches for lower electronic states, and single points in r²SCAN, PBEsol and RPBE, in our DFT code, 8 runs (112 to 113 atoms): 27 to 100 s each on one H200.", "a search for paths on the learned potential PET-MAD-S 1.6, 2 runs (113 atoms): 2,381 to 3,521 s each on 4 vCPUs (AMD EPYC).", "r²SCAN relaxations and elastic bands in our DFT code, for a guest in a void, 6 runs (113 atoms): 14 to 71 s each on one H100.", "searches for lower electronic states, and single points in r²SCAN, PBEsol and RPBE, in our DFT code, 4 runs (112 to 113 atoms): 30 to 85 s each on one H100.", "r²SCAN relaxation of an element's crystal in our DFT code (1 atoms): 8 s on 8 vCPUs (AMD EPYC).", "PBEsol relaxation of an element's crystal in our DFT code (1 atoms): 6 s on 8 vCPUs (AMD EPYC).", "RPBE relaxation of an element's crystal in our DFT code (1 atoms): 7 s on 8 vCPUs (AMD EPYC)."]}